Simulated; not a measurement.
{"formula": "BaSrSnO4", "space_group": "Cmcm", "property": "large polarons", "method": {"name": "r²SCAN, by Fröhlich's model and Feynman's solution of it, from the band masses, the Born charges and the vibrations at Γ", "program": "dft", "known_error": "In our tests on six simple semiconductors and halides, the electrons' coupling lay within 20% of the value that follows from measurements in five (listed by Devreese, arXiv:cond-mat/0004497) and was half of it in CuCl (whose measured phonon we took from memory), and holes, edges of d or f bands and compounds of Pb, Bi or Po weren't tested."}, "notes": ["The values leave out spin–orbit coupling.", "The remaining notes are on the crystal's structure and ground state.", "The gap in r²SCAN is typically 20 to 30% too narrow, by our tests."], "caution": "Some of these results are doubtful; see the notes after them.", "structure": {"cell": {"a": 5.811, "b": 12.981, "c": 5.814}, "sites": [["Ba", "4c", 0, 0.1009, 0.25], ["Sr", "4c", 0, 0.3935, 0.25], ["Sn", "4c", 0, 0.7478, 0.25], ["O", "4c", 0, 0.5872, 0.25], ["O", "4c", 0, 0.9057, 0.25], ["O", "8d", 0.25, 0.25, 0]], "relaxed_in": "r²SCAN", "starting_structure": "a calculated one from the Alexandria database"}, "values": {"electron_frohlich_coupling": null, "electron_polaron_binding_meV": null, "electron_polaron_mass_m_e": null, "hole_frohlich_coupling": null, "hole_polaron_binding_meV": null, "hole_polaron_mass_m_e": null, "mean_longitudinal_polar_phonon_meV": null}, "ground_state": {"method": "r²SCAN", "program": "dft", "energy_above_hull_meV_per_atom": 18, "magnetic_order": "none"}, "notes_on_the_results": {"notes": ["A vibration at Γ is imaginary, at 53i cm⁻¹, so the crystal would distort. That vibration's kinetic energy is 76% O and 21% Sr. The model can't be solved with that vibration. ε∞, which doesn't depend on the vibrations, is 3.83."]}, "run_times": {"this_property": ["r²SCAN DFPT Γ-point phonons, permittivity and Born charges with their ground state (14 atoms, 48 k-points, further k-points of its own for the field's response): 29 s on 16 vCPUs (AMD EPYC).", "r²SCAN single point with band energies, 4 runs (14 atoms, 48 k-points): from 9 s (bands at 15 k-points) to 18 s (bands at 56 k-points) on 4 vCPUs (AMD EPYC), summing to 47 s.", "Together these used 11 vCPU-minutes."]}}